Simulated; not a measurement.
{"formula": "Ca3Zn4Ge4", "space_group": "Immm", "property": "optical response and colour of a metal", "method": {"name": "r²SCAN", "program": "dft", "known_error": "In our tests on 21 metals, its reflectance near 633 nm missed the measured one by 4 percentage points in the median, but by 19 to 28 in copper, TiN and AuAl₂, and in an earlier test by 38 in VN."}, "notes": ["The spectrum is that of independent particles, without local fields or spin–orbit coupling. The free electrons' damping isn't calculated, but taken as 0.1 eV. The transitions between bands are smeared by 0.1 eV, and their lifetimes, which would smooth peaks and dips, are left out.", "A reflectance is a flat surface's at normal incidence, and the colour is that of its mirror reflection in daylight. They and ε are means over polarisations. The film is free-standing and has that mean ε, and the sunlight is AM1.5G. The sphere is far smaller than the wavelength, and a value for a range is a mean over photon energy.", "The lowest plasmon is taken as the first energy at which ε₁ rises through zero with an ε₂ under 2, or under 5 if that zero is sharp. The strongest peak of energy loss can lie far higher. Over 8 eV ε₁ often grazes zero, so the plasmon can be many eV wide, and another zero could have counted. Its energy hasn't been tested against measurement."], "structure": {"cell": {"a": 4.444, "b": 6.74, "c": 14.31}, "sites": [["Ca", "2a", 0, 0, 0], ["Ca", "4j", 0.5, 0, 0.3761], ["Zn", "8l", 0, 0.3083, 0.3336], ["Ge", "4h", 0, 0.1869, 0.5], ["Ge", "4i", 0, 0, 0.2202]], "relaxed_in": "r²SCAN", "starting_structure": "a calculated one from the Alexandria database"}, "values": {"unscreened_plasma_energy_of_free_electrons_eV": 2.42, "least_unscreened_plasma_energy_over_polarisations_eV": 1.33, "polarisation_of_plasmon_and_onset": "along a", "lowest_plasmon_eV": 14.56, "interband_onset_eV": null, "reflectance_percent": {"450 nm": 59, "550 nm": 55, "633 nm": 53, "650 nm": 52}, "permittivity_at_633_nm": {"ε1": 19, "ε2": 25}, "interband_ε2": {"0.5 eV": 17, "0.75 eV": 17, "1 eV": 15, "1.25 eV": 14, "1.5 eV": 16, "2 eV": 26, "3 eV": 25, "5 eV": 5.8}, "colour_CIELAB": {"L*": 79, "a*": 0, "b*": -4, "C*": 4}, "sunlight_absorbed_by_an_opaque_piece_percent": 48, "daylight_through_a_10_nm_film_percent": 14, "width_of_hyperbolic_range_eV": 0.12, "absorption_of_a_small_sphere_in_water_um2_per_um3": {"400 to 700 nm": 8.5, "700 to 1350 nm": 3.3}, "mean_interband_ε2_from_800_to_2500_nm": 15}, "ground_state": {"method": "r²SCAN", "program": "dft", "energy_above_hull_meV_per_atom": 21, "magnetic_order": "none"}, "notes_on_the_results": {"notes": ["The free electrons' plasma energy is 2.42 eV (3.4 along a, 2.1 along b and 1.3 along c). The plasmon is given for light polarised along a, where the crystal conducts best. That polarisation's ε₁ first rises through zero at 0.67 eV, but with an ε₂ of 27 that is too damped to count as a plasmon. The lowest zero that is sharp, or has little loss, is the plasmon at 14.56 eV.", "Up to 8 eV, the mean ε₂ of the transitions between bands has a local peak of 30 at 2.5 eV. For light polarised along a, the ε₂ of the transitions between bands is already over 1 at 0.3 eV, the lowest energy that is looked at, so no onset is given. A clear window, in which it stays under 1 just above the plasmon, is looked for only where the plasmon lies under 5 eV.", "At 633 nm, by axis, ε is 7.3 + 16i along a, 31 + 24i along b and 20 + 36i along c. Depending on the polarisation, it reflects 45% along a, 54% along b and 58% along c, a contrast of 13 points.", "The absorption of a small sphere of it in water has no strong, clear peak between 0.5 and 5 eV, but rises to 91 μm² per μm³ by 5 eV. The sphere's plasmon needs ε₁ near −3.5 and a small ε₂.", "From 0.37 eV to 0.49 eV the crystal is hyperbolic: ε₁ is negative for one polarisation and positive for another, and in both larger in size than ε₂. The loss matters least at 0.43 eV, where ε is −48 + 34i along a, 6.8 + 28i along b and 19 + 13i along c. Its lower end is set by the positive ε₁, and just beyond it ε is 14 + 15i along c. Its upper end is set by the negative ε₁, and just beyond it ε is −27 + 27i along a."]}, "run_times": {"this_property": ["r²SCAN single point with independent-particle optics (11 atoms, 320 k-points, 77 empty bands, k·p interpolation between the k-points): 36 min on 4 vCPUs (AMD EPYC)."]}}